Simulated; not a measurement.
{"formula": "HfPd2Au2", "space_group": "C2/m", "property": "plasma frequency and Fermi velocity", "method": {"name": "r²SCAN", "program": "The DFT code and BoltzTraP2 26.3.1", "known_error": "In our tests on 28 metals, its plasma frequencies missed the measured ones by 13% in the median and were mostly too high, most of all in the magnets Fe and FeSn, at 1.7 and 2.6 times the measured."}, "notes": ["BoltzTraP2 interpolated the bands from 2431 irreducible k-points. The sums over the Fermi surface are at 300 K, without spin–orbit coupling. The plasma frequency is Drude's, unscreened. All electrons are taken to have one mean free path λ, which isn't calculated. Correlations that make electrons heavier are left out."], "values": {"plasma_frequency_eV": 4.16, "rms_fermi_velocity_1e5_m_per_s": 5.08, "resistivity_times_mean_free_path_1e-16_ohm_m2": 15.3, "lowest_plasma_frequency_eV": 3.58, "highest_plasma_frequency_eV": 4.64, "resistivity_times_mean_free_path_along_best_axis_1e-16_ohm_m2": 11.5, "resistivity_times_mean_free_path_along_worst_axis_1e-16_ohm_m2": 21.0}, "structure": {"cell": {"a": 9.217, "b": 3.95, "c": 9.196, "beta": 90.39}, "sites": [["Hf", "4i", 0.2455, 0, 0.244], ["Pd", "4i", 0.3483, 0, 0.9475], ["Pd", "4i", 0.4491, 0, 0.6532], ["Au", "4i", 0.0517, 0, 0.8513], ["Au", "4i", 0.1495, 0, 0.5488]], "relaxed_in": "r²SCAN", "starting_structure": "a calculated one from the Alexandria database"}, "ground_state": {"method": "r²SCAN", "program": "dft", "energy_above_hull_meV_per_atom": 5, "magnetic_order": "none"}, "notes_on_the_results": {"notes": ["The plasma frequency is 4.64 eV along b, 4.19 at 13° from the normal to the bc plane and 3.58 at 13° from c, with a root mean square of 4.16. On their own k-mesh, these sums have 0.43 states per eV and atom at the Fermi level.", "The resistivity times λ is 11.5 × 10⁻¹⁶ Ω m² along b, 16.2 at 12° from the normal to the bc plane and 21.0 at 12° from c, with a harmonic mean of 15.3."]}, "run_times": {"this_property": ["r²SCAN single point with band energies, 9 runs (10 atoms, 300 k-points): from 16 s (bands at 124 k-points) to 32 s (bands at 908 k-points) on 16 vCPUs (AMD EPYC), summing to 3.6 min.", "BoltzTraP2, band interpolation and Boltzmann transport, 4 runs (10 atoms, 5 bands): from 3 s (124 irreducible k-points) to 25 s (2,431 irreducible k-points) on 4 vCPUs (AMD EPYC), summing to 38 s.", "Together these used 60 vCPU-minutes."]}}